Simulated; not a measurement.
{"formula": "Cu3PO4", "space_group": "I-42m", "property": "Bader charges", "method": {"name": "r²SCAN, with Bader's analysis of the density", "program": "our DFT code", "known_error": "In our tests on over 100 crystals, our DFT code's and VASP's mean charges of an element differed by 0.01 e in the median, and by about 0.3 e at most, in perchlorates, where our DFT code's match a calculation with all the electrons."}, "notes": ["A Bader charge is not an oxidation state: in a salt it's usually smaller, and in an alloy it also counts how the atoms share the space.", "Our own script averages the atoms' charges, and gives any maximum of the density on a bond between two like atoms of a non-metal or metalloid to those atoms.", "Electrons between the atoms, as in an electride, count as an atom's unless the density has a maximum there.", "The remaining notes are on the crystal's structure and ground state.", "r²SCAN binds monovalent Cu in oxides too weakly against divalent Cu and the metal, by about 0.1 eV for each Cu atom in our test against measurement. So it makes Cu₂O unstable against CuO and Cu, though the real one is stable.", "r²SCAN puts Cu's and Ag's filled d levels too high, so such a compound's gap is typically 0.8 to 1.5 eV too narrow, and can close."], "caution": "The crystal's structure or ground state is in some doubt; see the notes after the results.", "values": {"mean_charges_e": {"Cu": 0.73, "P": 3.84, "O": -1.51}, "mean_basin_volumes_Å3": {"Cu": 12.8, "P": 2.8, "O": 12.0}}, "structure": {"cell": {"a": 4.467, "c": 8.938}, "sites": [["Cu", "2a", 0, 0, 0], ["Cu", "4d", 0, 0.5, 0.25], ["P", "2b", 0, 0, 0.5], ["O", "8i", 0.3002, 0.3002, 0.1001]], "relaxed_in": "r²SCAN", "starting_structure": "a guess, made by putting other elements into a known structure and scaling its cell"}, "ground_state": {"method": "r²SCAN", "program": "our DFT code", "energy_above_hull_meV_per_atom": 169, "magnetic_order": "none"}, "notes_on_the_results": {"notes": ["The remaining notes are on the crystal's structure and ground state.", "The crystal's relaxation moved far from the starting structure."]}, "run_times": {"this_property": ["Our DFT code, r²SCAN single point with Bader charges (8 atoms, 972 k-points): 31 s on 4 vCPUs (AMD EPYC)."]}}